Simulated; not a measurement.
{"material": "amorphous SiO₂/largely crystalline HfO₂ with an oxide layer of Ac, at 3.6×10¹⁴ cations/cm²", "family": "thinner and thicker dipole layers between amorphous silica and largely crystalline hafnia", "design": {"dopant": "Ac", "codopant": null, "share": 50, "cations": 4}, "added_cations_1e14_per_cm2": {"Ac": 3.63}, "method": "Learned potentials made this structure. NEP89 quenched the two films, and PET-MAD relaxed them, and then, with every mass set to 25 u, melted the middle of the stack at 5000 K, held it at 3200 K for 4.5 ps, cooled it to 1400 K in 9 ps and then to 100 K, and relaxed it. r²SCAN at 500 eV (PAW, Γ point, dipole correction) then relaxed it for up to 12 steps, towards 0.12 eV/Å. Atoms tagged 0 stayed where the potentials put them, and those tagged 2 moved as one body. The undoped stacks' and crystalline oxides' values were calculated beforehand in the DFT code, with the same PAW files. A threshold shift is the vacuum step of a blank, which is the same stack with a layer of HfO₂, less this stack's. The blank's layer has as many cations as this one. What HSE06 adds to the blank is taken from a blank with eight. No cell was tested for whether bonds still join the silica to the hafnia.", "check_against_measurements": "At this dose the method failed its check. With La, Al and Y, mean shifts from the blank were 0.165 V off, where predicting no shift gives 0.166, though the three came out in the measured order. From the stack with no layer, which wasn't the check's zero, they were 0.05 V off. The measured values were interpolated or scaled from other doses, and the other elements and quantities are unchecked at this one. No measured shift was compared for Ac.", "limits": "There is no silicon channel, gate metal or fixed charge, and the layer was put at the interface by hand. The potentials have no explicit long-range electrostatics. PET-MAD's energies favour large dipoles more than r²SCAN's do, so it probably exaggerates differences between layers. The slab's free faces can set its gap. The melt's height is fixed by an assumed volume for each oxide, which the added thickness mostly repeats.", "note": "This is one small glass. Its step scatters from glass to glass by 0.6 to 1.2 V, depending on the layer, so only the mean of many is a prediction. A state's shares are as the DFT code divides it among the atoms, and another division would give other shares.", "zero_of_the_shifts": "The blank only adds HfO₂ to HfO₂, which should shift nothing, yet its vacuum step lies 0.21 ± 0.05 V from that of the stack with no layer, for an unknown cause. So the zero of these shifts is unsure by about that much, and those from the blank were mostly more negative than the measured ones.", "threshold_shift_of_all_cells_V": {"mean": -0.321, "standard_error": 0.074, "cells": 128, "mean_from_the_stack_with_no_layer": -0.108}, "r2SCAN": {"vacuum_step_hafnia_less_silica_eV": -1.669, "slab_gap_eV": 3.799, "highest_filled_state_shares": {"Si": 0.03, "O": 0.93, "Hf": 0.0, "Ac": 0.04}, "lowest_empty_state_shares": {"Si": 0.0, "O": 0.39, "Hf": 0.61, "Ac": 0.0}, "threshold_shift_V": 0.437, "largest_force_left_eV_per_angstrom": 1.734, "dopants": {"Ac": {"effective_coordination_number": 4.88, "oxygen_bond_angstrom": 2.497, "share_of_its_oxygens_on_Si": 0.61, "share_of_its_oxygens_on_Hf": 0.56}}, "Si_O_Si_bridges": 43, "oxygens_on_one_Si": 10, "O_O_bonds": 0}, "structure_from_the_learned_potentials": {"cell_angstrom": [10.5, 10.5, 28.0], "elements": "Si Si O O Si O Si O Si Si O O O O O O Si O O Si O O Si O O O O O Si O O O O Si O O Si Si O O Si O Si Si O O Si Si O O O O O O Si O O O O O O O Si O O Si O Si Si O O Si O O O Hf Hf O Hf Hf O Hf Hf O O O O O O Hf O O O O O O O O O Hf Hf O O O Hf Hf O O O Hf O O O O Hf O Hf O O Hf Hf O Hf Hf Hf Hf O O O O O Hf O Hf O O O O O Hf O O O Hf O O O Ac Ac Ac O O O Ac", "tags": "1010111100011110001000011011000000011001111000111010100111000110000100011122122211121221221112212221211211121222212111221211212111222211212111221111111111", "positions_angstrom": [[0.06, 5.227, 10.952], [3.743, 7.962, 6.103], [0.534, 9.743, 12.539], [6.683, 7.696, 7.998], [8.836, 5.916, 13.198], [1.312, 7.901, 9.416], [5.208, 9.34, 11.856], [2.695, 5.6, 9.149], [7.82, 4.75, 7.156], [2.595, 2.684, 7.432], [5.491, 1.182, 6.269], [3.071, 1.268, 13.063], [3.695, 8.85, 11.844], [5.431, 0.188, 12.777], [5.818, 9.739, 10.374], [7.615, 5.301, 8.674], [2.109, 6.927, 8.412], [10.08, 1.79, 8.269], [5.991, 6.797, 10.358], [6.416, 6.373, 8.882], [4.412, 10.348, 8.231], [3.906, 3.559, 7.751], [4.159, 0.345, 6.695], [6.041, 8.136, 12.616], [8.773, 0.404, 12.133], [9.396, 4.462, 6.992], [3.013, 4.122, 12.379], [4.339, 1.283, 10.636], [6.806, 7.455, 6.386], [1.114, 6.364, 7.28], [6.284, 1.548, 8.766], [2.072, 2.208, 8.868], [2.573, 7.153, 5.251], [4.028, 4.717, 8.872], [5.128, 5.672, 8.219], [0.269, 3.783, 10.153], [10.172, 7.904, 9.468], [6.64, 1.864, 7.2], [7.368, 5.939, 6.13], [5.265, 5.532, 12.598], [2.084, 1.051, 14.349], [9.66, 4.764, 12.344], [10.091, 10.387, 11.38], [9.496, 8.738, 6.458], [3.752, 9.564, 5.803], [1.523, 3.654, 6.759], [4.492, 1.417, 12.27], [0.552, 2.263, 9.501], [4.636, 4.226, 10.298], [0.493, 5.216, 5.063], [7.725, 6.279, 12.131], [6.892, 3.44, 6.923], [1.254, 5.935, 11.756], [9.544, 8.254, 8.019], [1.056, 6.641, 5.688], [9.822, 6.391, 10.041], [9.724, 9.131, 10.396], [0.374, 1.131, 10.639], [3.296, 7.754, 7.667], [2.926, 1.389, 6.542], [8.011, 1.134, 6.803], [0.61, 1.656, 14.028], [4.495, 4.194, 11.908], [10.473, 7.84, 5.506], [5.292, 7.533, 5.77], [9.605, 1.288, 6.775], [10.063, 10.273, 6.393], [5.235, 0.49, 9.493], [0.107, 3.94, 6.055], [7.954, 8.522, 5.916], [10.096, 2.412, 5.666], [6.221, 6.695, 11.921], [0.768, 2.211, 19.236], [8.293, 0.142, 17.879], [1.994, 3.992, 21.12], [8.713, 0.491, 22.502], [7.312, 1.954, 17.179], [4.712, 7.496, 20.927], [3.466, 0.493, 22.512], [6.127, 2.242, 21.401], [5.675, 7.489, 17.008], [1.904, 9.164, 16.816], [2.04, 2.032, 17.434], [9.964, 3.995, 20.916], [9.28, 5.687, 17.598], [9.963, 0.494, 20.92], [4.762, 2.246, 22.878], [5.569, 9.172, 19.145], [4.712, 0.497, 20.924], [0.88, 5.743, 21.402], [2.631, 2.074, 15.524], [9.751, 7.155, 13.716], [8.18, 8.038, 18.639], [9.961, 7.494, 20.917], [1.993, 7.495, 21.122], [5.901, 0.386, 17.152], [10.011, 2.246, 22.876], [7.571, 9.244, 22.926], [7.57, 5.739, 22.931], [7.067, 9.018, 17.378], [6.127, 9.243, 21.404], [3.925, 5.386, 17.774], [6.128, 3.696, 17.046], [2.32, 2.243, 22.937], [10.014, 7.475, 18.829], [9.974, 0.613, 18.778], [2.787, 7.702, 18.059], [2.321, 9.244, 22.936], [0.43, 9.299, 19.232], [3.465, 7.493, 22.513], [7.242, 0.493, 21.11], [4.712, 4.0, 20.926], [1.992, 0.493, 21.124], [3.057, 0.061, 17.801], [0.88, 2.243, 21.405], [3.643, 2.458, 18.544], [9.404, 6.734, 15.802], [5.885, 5.736, 19.335], [10.012, 9.239, 22.876], [8.716, 7.489, 22.503], [10.236, 4.125, 18.619], [7.569, 2.24, 22.925], [4.728, 0.581, 18.764], [4.635, 7.27, 18.725], [0.879, 9.242, 21.405], [2.256, 5.996, 16.605], [7.243, 3.993, 21.111], [0.601, 5.692, 15.448], [3.289, 5.108, 15.19], [1.266, 3.938, 17.327], [7.239, 7.491, 21.118], [3.465, 3.993, 22.513], [10.011, 5.74, 22.873], [8.715, 3.99, 22.501], [0.207, 7.964, 16.922], [8.92, 2.618, 18.253], [4.762, 5.744, 22.888], [7.955, 1.744, 15.417], [2.319, 5.744, 22.933], [5.036, 3.964, 18.753], [0.615, 0.524, 17.112], [0.682, 5.824, 19.316], [4.764, 9.246, 22.882], [6.125, 5.741, 21.409], [5.222, 2.86, 12.542], [2.548, 7.69, 15.537], [1.998, 10.043, 14.925], [1.916, 7.95, 13.008], [9.178, 0.099, 14.331], [5.605, 5.472, 15.492], [8.144, 5.459, 14.631], [8.143, 8.419, 15.787], [6.07, 2.167, 19.245], [1.325, 4.025, 13.823]]}, "structure_after_r2SCAN": {"cell_angstrom": [10.5, 10.5, 28.0], "elements": "Si Si O O Si O Si O Si Si O O O O O O Si O O Si O O Si O O O O O Si O O O O Si O O Si Si O O Si O Si Si O O Si Si O O O O O O Si O O O O O O O Si O O Si O Si Si O O Si O O O Hf Hf O Hf Hf O Hf Hf O O O O O O Hf O O O O O O O O O Hf Hf O O O Hf Hf O O O Hf O O O O Hf O Hf O O Hf Hf O Hf Hf Hf Hf O O O O O Hf O Hf O O O O O Hf O O O Hf O O O Ac Ac Ac O O O Ac", "tags": "1010111100011110001000011011000000011001111000111010100111000110000100011122122211121221221112212221211211121222212111221211212111222211212111221111111111", "positions_angstrom": [[-0.061, 5.059, 10.819], [3.743, 7.962, 6.103], [0.652, 9.565, 12.491], [6.683, 7.696, 7.998], [9.035, 5.989, 13.108], [1.313, 7.876, 9.435], [5.128, 9.357, 11.771], [2.7, 5.598, 9.14], [7.82, 4.75, 7.156], [2.595, 2.684, 7.432], [5.491, 1.182, 6.269], [3.093, 1.378, 12.974], [3.616, 8.977, 11.59], [5.379, 0.193, 12.711], [5.879, 9.752, 10.353], [7.615, 5.301, 8.674], [2.109, 6.927, 8.412], [10.08, 1.79, 8.269], [6.2, 6.81, 10.387], [6.416, 6.373, 8.882], [4.412, 10.348, 8.231], [3.906, 3.559, 7.751], [4.159, 0.345, 6.695], [5.776, 8.097, 12.622], [8.912, 0.286, 12.219], [9.396, 4.462, 6.992], [3.545, 5.0, 12.645], [4.359, 1.318, 10.566], [6.806, 7.455, 6.386], [1.114, 6.364, 7.28], [6.284, 1.548, 8.766], [2.072, 2.208, 8.868], [2.573, 7.153, 5.251], [4.028, 4.717, 8.872], [5.128, 5.672, 8.219], [0.156, 3.613, 10.084], [10.167, 7.846, 9.45], [6.64, 1.864, 7.2], [7.368, 5.939, 6.13], [6.093, 5.314, 12.483], [2.322, 0.829, 14.318], [9.388, 4.733, 12.097], [10.162, 10.238, 11.4], [9.496, 8.738, 6.458], [3.752, 9.564, 5.803], [1.523, 3.654, 6.759], [4.517, 1.448, 12.182], [0.558, 2.135, 9.502], [4.64, 4.247, 10.307], [0.493, 5.216, 5.063], [8.138, 7.106, 12.288], [6.892, 3.44, 6.923], [1.225, 5.518, 11.632], [9.544, 8.254, 8.019], [1.056, 6.641, 5.688], [9.847, 6.293, 9.905], [9.676, 9.008, 10.426], [0.445, 0.955, 10.587], [3.296, 7.754, 7.667], [2.926, 1.389, 6.542], [8.011, 1.134, 6.803], [0.885, 1.524, 14.141], [4.789, 4.389, 11.917], [10.473, 7.84, 5.506], [5.292, 7.533, 5.77], [9.605, 1.288, 6.775], [10.063, 10.273, 6.393], [5.26, 0.479, 9.475], [0.107, 3.94, 6.055], [7.954, 8.522, 5.916], [10.096, 2.412, 5.666], [6.557, 6.829, 11.932], [1.1, 1.774, 19.15], [8.67, -0.241, 17.658], [2.335, 3.568, 21.013], [9.055, 0.067, 22.395], [7.623, 1.61, 17.146], [5.053, 7.073, 20.82], [3.808, 0.07, 22.405], [6.469, 1.819, 21.294], [6.013, 7.072, 16.91], [2.265, 8.754, 16.619], [2.388, 1.623, 17.356], [10.306, 3.572, 20.809], [9.597, 5.297, 17.54], [10.304, 0.07, 20.813], [5.104, 1.823, 22.771], [5.909, 8.762, 19.062], [5.054, 0.073, 20.817], [1.222, 5.32, 21.295], [3.048, 1.651, 15.508], [10.269, 6.841, 13.753], [8.528, 7.693, 18.564], [10.303, 7.071, 20.81], [2.334, 7.072, 21.015], [6.246, -0.012, 17.061], [10.352, 1.822, 22.769], [7.912, 8.82, 22.819], [7.912, 5.315, 22.824], [7.395, 8.62, 17.274], [6.469, 8.82, 21.297], [4.145, 4.992, 17.853], [6.42, 3.326, 16.983], [2.661, 1.82, 22.83], [10.346, 7.08, 18.732], [10.307, 0.198, 18.655], [3.144, 7.341, 17.886], [2.662, 8.82, 22.829], [0.764, 8.891, 19.159], [3.806, 7.07, 22.406], [7.584, 0.069, 21.003], [5.054, 3.577, 20.819], [2.334, 0.07, 21.016], [3.414, -0.354, 17.647], [1.221, 1.819, 21.298], [3.963, 2.02, 18.504], [9.724, 6.353, 15.748], [6.242, 5.318, 19.242], [10.353, 8.816, 22.769], [9.058, 7.066, 22.396], [10.564, 3.719, 18.528], [7.911, 1.817, 22.818], [5.057, 0.159, 18.645], [4.964, 6.838, 18.605], [1.22, 8.819, 21.298], [2.521, 5.565, 16.558], [7.584, 3.57, 21.004], [0.849, 5.172, 15.419], [3.547, 4.592, 15.276], [1.61, 3.519, 17.29], [7.581, 7.068, 21.011], [3.806, 3.569, 22.406], [10.353, 5.317, 22.766], [9.057, 3.567, 22.394], [0.55, 7.57, 16.834], [9.237, 2.202, 18.249], [5.104, 5.32, 22.781], [8.278, 1.558, 15.408], [2.661, 5.32, 22.826], [5.333, 3.574, 18.659], [0.955, 0.107, 17.006], [1.026, 5.416, 19.215], [5.106, 8.822, 22.775], [6.467, 5.317, 21.302], [5.172, 2.91, 12.506], [2.775, 7.256, 15.365], [2.284, 9.752, 14.722], [2.098, 7.655, 12.799], [9.539, -0.142, 14.404], [5.867, 5.026, 15.338], [8.305, 5.405, 14.466], [8.502, 8.083, 15.728], [6.394, 1.749, 19.161], [1.652, 3.883, 13.538]]}, "run_times": ["melt and quench of 2 cells with the learned potential PET-MAD, 64 runs (154 atoms): 1,925 to 4,629 s each on 4 vCPUs (AMD EPYC, Intel Xeon).", "r²SCAN relaxation, 128 runs (154 atoms): 229 to 1,231 s each on 16 vCPUs (AMD EPYC, Intel Xeon).", "HSE06 single point, 4 runs (154 atoms): 626 to 1,275 s each on 16 vCPUs (AMD EPYC)."]}